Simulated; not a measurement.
{"formula": "Li2ZrSnSe4", "space_group": "P2/m", "property": "plasma frequency and Fermi velocity", "method": {"name": "r²SCAN", "program": "Our DFT code and BoltzTraP2 26.3.1", "known_error": "In our tests on 28 metals, its plasma frequencies missed the measured ones by 13% in the median and were mostly too high, most of all in the magnets Fe and FeSn, at 1.7 and 2.6 times the measured."}, "notes": ["BoltzTraP2 interpolated the bands from 852 irreducible k-points. The sums over the Fermi surface are at 300 K, without spin–orbit coupling. The plasma frequency is Drude's, unscreened. All electrons are taken to have one mean free path λ, which isn't calculated. Correlations that make electrons heavier are left out."], "caution": "Some of these results are doubtful; see the notes after them.", "values": {"plasma_frequency_eV": 1.02, "rms_fermi_velocity_1e5_m_per_s": 2.79, "resistivity_times_mean_free_path_1e-16_ohm_m2": 141, "lowest_plasma_frequency_eV": 0.54, "highest_plasma_frequency_eV": 1.2, "resistivity_times_mean_free_path_along_best_axis_1e-16_ohm_m2": 97.2, "resistivity_times_mean_free_path_along_worst_axis_1e-16_ohm_m2": 411}, "structure": {"cell": {"a": 6.781, "b": 3.948, "c": 7.136, "beta": 109.93}, "sites": [["Li", "1a", 0, 0, 0], ["Li", "1f", 0, 0.5, 0.5], ["Zr", "1e", 0.5, 0.5, 0], ["Sn", "1g", 0.5, 0, 0.5], ["Se", "2m", 0.2566, 0, 0.7641], ["Se", "2n", 0.2502, 0.5, 0.2226]], "relaxed_in": "r²SCAN", "starting_structure": "a calculated one from the Alexandria database"}, "ground_state": {"method": "r²SCAN", "program": "our DFT code", "energy_above_hull_meV_per_atom": 55, "magnetic_order": "none"}, "repeats": [{"of": "a sum over the Fermi surface", "report": ["Fermi surface at 300 K, on the structure that our DFT code relaxed, by BoltzTraP2 on VASP's bands in r²SCAN without spin–orbit coupling.", "The plasma frequency is 1.20 eV along b, 1.17 normal to the ab plane and 0.54 along a, with a root mean square of 1.01. The root-mean-square velocity is 2.79 × 10⁵ m/s. On its own k-mesh and at 300 K, this sum has 0.11 states per eV and atom at the Fermi level.", "With one mean free path for all electrons, the resistivity times that path is 98.0 × 10⁻¹⁶ Ω m² along b, 118 at 6° from the normal to the ab plane and 415 at 6° from a, with a harmonic mean of 142.", "Each run chooses its own uniform k-mesh, which here has 3,120 points, so part of any difference from another run may be the mesh's."], "run_times": {"this_calculation": ["BoltzTraP2, band interpolation and Boltzmann transport, 3 runs (8 atoms, 2 bands): from 3 s (117 irreducible k-points) to 4 s (852 irreducible k-points) on 4 vCPUs (AMD EPYC), summing to 10 s."]}}], "notes_on_the_results": {"notes": ["The plasma frequency is 1.20 eV along b, 1.18 normal to the ab plane and 0.54 along a, with a root mean square of 1.02. On their own k-mesh, these sums have 0.11 states per eV and atom at the Fermi level.", "The resistivity times λ is 97.2 × 10⁻¹⁶ Ω m² along b, 117 at 6° from the normal to the ab plane and 411 at 6° from a, with a harmonic mean of 141.", "In this method it has few carriers, whose number rests on a slight overlap of the bands, so these figures are only rough."]}, "run_times": {"this_property": ["Our DFT code, r²SCAN single point with band energies, 5 runs (8 atoms, 250 k-points): from 11 s (bands at 320 k-points) to 28 s (bands at 117 k-points) on 16 vCPUs (Intel Xeon), summing to 92 s.", "BoltzTraP2, band interpolation and Boltzmann transport, 3 runs (8 atoms, 2 bands): from 3 s (320 irreducible k-points) to 6 s (852 irreducible k-points) on 4 vCPUs (AMD EPYC), summing to 13 s.", "Together these used 25 vCPU-minutes."]}}